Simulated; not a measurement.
{"formula": "V2Rh5Ge", "space_group": "Pbam", "property": "orbital make-up of the electronic states", "method": {"name": "r²SCAN, with Löwdin's projections of the states", "program": "our DFT code", "known_error": "In our tests on 61 crystals, our DFT code and VASP agreed within 0.05 eV on a centre and 1 point on a share nine times in ten, but another choice of orbitals often changes a share by 10 to 60% of itself, and typically moves a centre by 0.1 eV, or by 0.3 for an early metal's d and 0.7 for a metal's p."}, "notes": ["Our DFT code projects the states on free atoms' orbitals, made orthogonal by Löwdin's method, and our own script averages over energy, so counts and shares are approximate.", "A shell's centre is the mean energy of the middle 80% of its filled states, over all its element's atoms, and its marks are the means around their 10% and 90% points. Its count includes its share of the bonds, so a formally empty shell has one too.", "Energies are from the Fermi level, and states are counted down to −12 eV, or −17 for V 3d, Ge 4s and Ge 4p. A shell may have gaps between its marks, so its centre is a mean and needn't be a level. Weight in a distant band can pull a mark far out, and the centre too.", "Densities of states are of both spins, and are converged to about 5%, except beside narrow peaks and in dips. Those at the Fermi level are averaged over about 0.1 eV, so beside a steep edge they take in its tail.", "The rest of the states lies in shells that aren't named, such as most elements' outer s, or in no orbital, as between the atoms. Most metals' empty p shells aren't projected on, so their neighbours' counts and shares take in part of that weight.", "The remaining notes are on the crystal's structure and ground state.", "r²SCAN can give a metal moments that are too large, or that the real one lacks, and can choose the wrong order."], "structure": {"cell": {"a": 5.348, "b": 10.474, "c": 3.891}, "sites": [["V", "4g", 0.1775, 0.1423, 0], ["Rh", "2b", 0, 0, 0.5], ["Rh", "4g", 0.1941, 0.3907, 0], ["Rh", "4h", 0.0651, 0.7439, 0.5], ["Ge", "2d", 0, 0.5, 0.5]], "relaxed_in": "r²SCAN", "starting_structure": "a calculated one from the Alexandria database"}, "values": {"filled_shells": {"V 3d": {"electrons_per_atom": 3.7, "centre_eV": -2.53, "lower_mark_eV": -5.1, "upper_mark_eV": -0.3}, "Rh 4d": {"electrons_per_atom": 8.3, "centre_eV": -3.21, "lower_mark_eV": -5.3, "upper_mark_eV": -1.1}, "Ge 4s": {"electrons_per_atom": 1.3, "centre_eV": -10.16, "lower_mark_eV": -10.9, "upper_mark_eV": -4.9}, "Ge 4p": {"electrons_per_atom": 2.9, "centre_eV": -4.68, "lower_mark_eV": -6.5, "upper_mark_eV": -1.6}}, "states_at_the_fermi_level_per_eV_per_atom": 0.87, "mean_states_per_eV_per_atom_in_ranges_from_the_fermi_level": {"−1.5 to 0 eV": 0.81, "−0.3 to 0 eV": 0.82, "0 to 0.3 eV": 0.82, "0 to 1.5 eV": 1.11}, "shares_at_the_fermi_level_percent": {"V 3d": 48, "Rh 4d": 47, "Ge 4p": 1, "the rest": 3}, "states_at_the_fermi_level_per_eV_per_atom_of_its_element": {"V 3d": 1.65, "Rh 4d": 0.65, "Ge 4s": 0.028, "Ge 4p": 0.1}}, "ground_state": {"method": "r²SCAN", "program": "our DFT code", "energy_above_hull_meV_per_atom": 0, "magnetic_order": "antiferromagnetic"}, "notes_on_the_results": {"notes": ["Within 1.5 eV of the Fermi level the density of states, per eV and atom and averaged over about 0.1 eV, is highest (1.67) at +1.10 eV. Within 1.5 eV of the Fermi level it is lowest (0.50) at −0.75 eV."]}, "run_times": {"this_property": ["Our DFT code, r²SCAN single point with density of states (32 atoms, 140 k-points, 756-point k-mesh for the density of states, spin-polarised): 4.8 min on 16 vCPUs (AMD EPYC)."]}}